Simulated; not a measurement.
{"formula": "Sc6AsO12", "space_group": "R-3", "property": "magnetic ground state among collinear orders", "method": {"name": "r²SCAN", "program": "dft", "known_error": "On oxides and halides that come out as metals without a U in our tests, it told rightly whether a magnet has a net moment or is an antiferromagnet in 25 of 44, and gave moments to 32 of 38 that have no magnetic order. Its competing phases and elements may have used one too. Put on one zero, their energies agreed within 0.13 meV per atom in nine of ten, but about one magnetic run in fifty ended in another state."}, "notes": ["The moments are spins alone, and a site's is that within a sphere whose radius is about 0.4 of its atom's shortest bond.", "A label such as O1 counts that element's sites, in the structure's order.", "Without a U, r²SCAN can turn an insulating oxide or halide with moments into a metal.", "r²SCAN can give a metal moments that are too large, or that the real one lacks, and can choose the wrong order."], "caution": "Some of these results are doubtful; see the notes after them.", "values": {"magnetic_order": "ferromagnetic", "kind_of_order_is_decided_in_this_method": false, "net_moment_μB_per_formula_unit": 1.0, "magnetisation_T": 0.056, "site_moments_μB": {"O1": 0.14}, "spin_polarisation_at_fermi_level_percent": -98, "whole_band_gap_of_the_insulating_spin_eV": 4.51, "list_of_orders": [{"order": "parallel spins", "energy_meV_per_magnetic_atom": 0}, {"order": "no moments", "energy_meV_per_magnetic_atom": 10.2}]}, "structure": {"cell": {"a": 9.1, "c": 8.654}, "sites": [["Sc", "18f", 0.0471, 0.2598, 0.6485], ["As", "3a", 0, 0, 0], ["O", "18f", 0.0319, 0.2208, 0.3989], ["O", "18f", 0.0398, 0.1886, 0.8877]], "relaxed_in": "r²SCAN", "starting_structure": "a calculated one from the Alexandria database"}, "ground_state": {"method": "r²SCAN", "program": "dft", "energy_above_hull_meV_per_atom": 63}, "notes_on_the_results": {"notes": ["By their coarse meshes of k-points, the list's energies can be several meV off.", "The polarisation is averaged over about 0.1 eV, and is negative since it favours the minority spin.", "The magnetic order is undecided, since no order with opposed spins was tried. The values are for parallel spins.", "This is the lowest state found from two collinear starts. The list's distances and energies, per magnetic atom, are from rougher runs with fewer k-points, on the structure relaxed from parallel spins. With the two compared states relaxed and with the full k-points, the best other state lies 8.0 meV per magnetic atom higher. The atoms that count as magnetic here are half of the O.", "The ground state's Fermi level lies about 0.1 eV below a gap of about 4.2 eV, with 1 hole between them for every 19 atoms. It is a half-metal, with its gap in the majority spin."]}}